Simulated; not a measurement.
{"formula": "RbDyO2", "space_group": "R-3m", "property": "point defect", "of": {"defect": "interstitial Rb"}, "method": {"name": "DD-RSH-CAM supercell at one k-point, with the atoms held where r²SCAN left them after a search in PBEsol, and corrected for its size", "program": "VASP 6.6.1, with our DFT code for the band gap and the permittivities, and pydefect 0.10.1 for the correction"}, "notes": ["Charges from +1 to −1 were calculated, in a supercell of 48 atoms whose images lie 9.7 Å apart. There, at one mean-value k-point, away from Γ, VASP relaxed six defect structures with PBEsol, and then, with r²SCAN, the best at each charge that the defect held. A relaxation stops, often at its first step in the second functional, once it is predicted to gain under 4 meV more in the first or 8 meV in the second, and that gain is counted. One that runs out of steps may have up to 50 meV left. The size correction (after Kumagai and Oba) uses a static permittivity of 10.0 to 17.0 by axis.", "Only its likeliest places were calculated, so a lower one may have been missed. Only the nearest neighbours are listed, so longer bonds may be left out.", "In our tests on nine oxides of Zn, Cd or main-group metals, DD-RSH-CAM's gap was always wider than the measured one, by 0.7 eV on average. So this gap may be too wide, and levels may lie nearer one edge or both than is given.", "The remaining notes are on the crystal's structure and ground state.", "Dy is calculated as trivalent, with its 4f electrons held in the core, so their moment and levels are left out. Its PAW file is pslibrary's, regenerated with an added f projector that was set by agreement with VASP.", "The gap in r²SCAN is usually too narrow, but the 4f levels that are left out, above all Pr's and Tb's, can really lie inside a wide gap, and make the real one narrower still."], "caution": "Some of these results are doubtful; see the notes after them.", "structure": {"cell": {"a": 3.478, "c": 19.527}, "sites": [["Rb", "3a", 0, 0, 0], ["Dy", "3b", 0, 0, 0.5], ["O", "6c", 0, 0, 0.2253]], "relaxed_in": "r²SCAN", "starting_structure": "a measured one from the Crystallography Open Database"}, "values": {"host_band_gap_eV": 6.7, "stable_charges": [1, 0], "further_charges_may_be_stable": true, "transition_levels": [{"charges": "+1/0", "above_valence_band_eV": 6.23, "below_conduction_band_eV": 0.47}]}, "ground_state": {"method": "r²SCAN", "program": "our DFT code", "energy_above_hull_meV_per_atom": 0, "magnetic_order_without_4f_moments": "none"}, "notes_on_the_results": {"notes": ["VASP then ran DD-RSH-CAM on three of the defect's structures and on the perfect cell, with the atoms held. Those are the states that were stable in r²SCAN or might become so, and the hybrid hasn't tested any other charge. The valence-band top is the perfect cell's highest level, moved by r²SCAN's step from its k-point to the true top, and the gap of 6.7 eV is DD-RSH-CAM's by our DFT code. The 4f electrons of Dy are held in the core, so any band edge, level or trapping that they would bring is left out. DD-RSH-CAM's share of exact exchange falls from 100% at short range to 29% at long range, which is the inverse of the crystal's electronic permittivity, and is half way between at 0.3 Å.", "As the Fermi level rises through the gap, the defect's charge goes from +1 to 0. (+1/0) lies 6.23 eV above the valence-band top and 0.47 eV below the conduction-band bottom. No negative state was found to be stable in the gap (but no starting structure put a second electron into the first one's distortion).", "Counting from the valence-band top, the study from r²SCAN's energies, in HSE06's gap of 5.1 eV, has (+1/0) at 4.84 eV. That puts (+1/0) 0.24 eV below HSE06's conduction-band bottom. That study's energy at a charge of 0 isn't plain r²SCAN's, whose self-interaction tends to spread a carrier. The trapped electron's energy is taken from its orbital, as calculated in the same structure without that carrier. Not all of that study's levels are settled.", "At a charge of +1, it has 4 O at 2.57 to 2.67 Å, 3 Rb at 2.80 Å and 1 Dy at 2.97 Å, and 2 Rb atoms have moved 0.7 to 0.8 Å away from it. At a charge of 0, with one unpaired electron and 52% of the atoms' spin on one Dy and one Rb, it has 4 O at 2.52 to 2.82 Å, 3 Rb at 2.79 to 2.82 Å and 1 Dy at 3.02 Å, and 3 Rb atoms have moved 0.6 to 0.8 Å away from it.", "These further numbers aren't settled. Another state at a charge of 0 isn't counted, since a carrier has a wide orbital, which in so small a cell gains too much by exchange with itself. If it is counted, then by DD-RSH-CAM's own states, at +1 and 0, (+1/0) lies 0.52 eV below the conduction-band bottom. The energy of so spread an electron depends on the cell. At its one k-point, the perfect crystal's lowest empty level lies 0.32 eV above the conduction-band bottom, and the electron gains up to 0.54 eV by exchange with itself.", "Another form of this crystal is 2 meV per atom lower, so this one may be unstable to a distortion that this supercell can't hold."], "on_the_method": {"known_error": "This sort of defect wasn't checked systematically, but donors' levels deeper than 0.1 eV were 0.4 eV from measured ones on average, and anion vacancies' 0.2 eV."}}, "run_times": {"this_property": ["Our DFT code, r²SCAN DFPT permittivity and Born charges with their ground state (4 atoms, 196 k-points, 256-point k-mesh for the field's response in a reduced basis, 672-point k-mesh for the sum of the electric susceptibility): 94 s on 4 vCPUs (AMD EPYC).", "Our DFT code, RPA@r²SCAN dielectric matrix at one q-point with its ground state (4 atoms, 16 k-points, 612 empty bands, 150 eV screening cutoff): 4 s on 4 vCPUs (Intel Xeon).", "Our DFT code, DD-RSH-CAM single point (4 atoms, 81 k-points): 8 s on 16 vCPUs (Intel Xeon).", "Our DFT code, DD-RSH-CAM's screened stand-in single point with band energies (4 atoms, 81 k-points, bands at 2 k-points): 13 s on 16 vCPUs (AMD EPYC).", "Our DFT code, r²SCAN single point (4 atoms, 196 k-points): 5 s on 4 vCPUs (AMD EPYC).", "Our DFT code, HSE06 single point with band energies (4 atoms, 81 k-points, bands at 2 k-points): 19 s on 16 vCPUs (AMD EPYC).", "Our DFT code, r²SCAN single point with band energies (4 atoms, 432 k-points, bands at 4 k-points): 7 s on 4 vCPUs (AMD EPYC).", "Our DFT code, r²SCAN DFPT Γ-point phonons, permittivity and Born charges with their ground state (4 atoms, 196 k-points, 256-point k-mesh for the field's response in a reduced basis, 672-point k-mesh for the sum of the electric susceptibility): 99 s on 4 vCPUs (Intel Xeon 6975P-C).", "pydefect, finite-size charge corrections, 10 runs: 3 s each on 4 vCPUs, summing to 30 s.", "Its runs, timed or not, include those on the perfect crystal, and the semilocal search for the defect's structures."]}}